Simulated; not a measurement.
{"material": "AlN/Al₀.₇₅Ga₀.₂₅N on AlN(0001)", "family": "junctions of wurtzite nitrides and oxides", "design": {"substrate": "AlN", "face": "0001", "first": "AlN", "second": "Al0.75Ga0.25N"}, "junction": "AlN/Al₀.₇₅Ga₀.₂₅N on AlN(0001)", "substrate": "AlN", "face": "0001", "method": "VASP. Each layer is strained to the substrate's lattice and relaxed in r²SCAN+rVV10. Its band edges are HSE06's, plus the shift that spin–orbit coupling gives the valence edge in r²SCAN. A superlattice of the two, relaxed in r²SCAN, lines them up. An alloy's conduction edge is the centre of its lowest unfolded valley.", "check_against_measurements": {"summary": "Against ten measured wurtzite junctions, all with GaN or ZnO as one side, changes in the barrier for holes were worse than predicting none. That comes from ScAlN on GaN, which missed a second-hand value (Jin et al., 2020, as quoted by Lonergan et al., 2026) by 0.79 eV. Our DFT code gives the same barrier within 0.01, and the cause is unchecked. Scandium was left out of these rules after that was seen. The other nine missed by 0.07 on average, where their measured barriers average only 0.11 and none is over 0.25, so they miss the bar too. Of four barriers for electrons, two came out at about half the measured value, and one at over twice it. Larger barriers are unchecked, and the gaps weren't scored.", "properties": {"barrier for electrons": {"bar": "missed, with only four measured junctions against the six needed, which were 0.18 eV off on barriers that average 0.33", "least_change_taken_as_resolved": "0.35 eV"}, "barrier for holes": {"bar": "missed, with an error in a change of 0.25 eV, or 0.09 without one junction with scandium, where predicting no change has 0.17 and the bar is half of that", "least_change_taken_as_resolved": "0.35 eV"}}, "failed": {"barrier for holes, counting one junction with scandium, which was then left out of the family": "an error in a change of 0.25 eV, against a bar of 0.09 and 0.17 for predicting no change"}}, "limits": "The atoms are at rest and the interfaces abrupt. Each layer is taken as coherent and uniform, whether or not it could be grown so. This method's gaps are mostly too small, by up to about 0.3 eV in cubic III–V compounds, 0.5 in cubic II–VI ones and 0.9 in ZnO, so it can close a narrow gap that is really open. On this polar face the layers' polarisation gives them fields. The barriers are the steps at the interfaces, without those. An alloy's small cell can split its top valence bands without any strain, which lifts its valence edge. The small cell also mixes the valleys, so the conduction edge can lie 0.3 eV above the cell's lowest level, and is then uncertain by about 0.1. The line-up is the mean over two cuts of the alloy's cell, of which the first is shown.", "definition": "A barrier is the step in energy that a carrier meets in passing from the first layer into the second, as the mean of the superlattice's two interfaces. For electrons it is the second layer's conduction edge less the first's, and for holes the first layer's valence edge less the second's.", "barriers_eV": {"HSE06": {"electrons": -0.467, "holes": -0.124}, "HSE06 with spin–orbit coupling": {"electrons": -0.467, "holes": -0.127}}, "alignment_as_calculated": "of type I, with both carriers in the second layer, though its smaller barrier is near enough to zero for the method's error to change the type", "fields_along_0001_in_the_superlattices_layers_MV_per_cm": [2.0, -2.1], "first_layer": {"material": "AlN", "cell": "four atoms", "unstrained_a_by_Vegards_law_A": 3.102, "mean_strain_in_plane_percent": 0.0, "strain_along_growth_axis_percent": 0.0, "mean_tensile_stress_in_plane_GPa": 0.0, "mean_bond_lengths_A": {"Al–N": 1.888}, "band_gap_eV": {"HSE06": 5.637, "HSE06 with spin–orbit coupling": 5.636}, "HSE06_valleys_above_conduction_edge_eV": {"Γ": [-0.0], "U": [0.67, 0.67, 0.67], "K": [0.71], "M": [1.55, 1.55, 1.55]}, "r2SCAN_splitting_of_top_two_valence_bands_eV": 0.223, "structure_before_relaxing": {"cell_A": [[3.102, 0.0, 0.0], [-1.551, 2.686, 0.0], [0.0, 0.0, 4.97]], "symbols": ["Al", "N", "Al", "N"], "positions_A": [[-0.0, 1.791, 1.242], [-0.0, 1.791, 3.106], [1.551, 0.895, 3.728], [1.551, 0.895, 0.621]]}, "structure_after_relaxing": {"cell_A": [[3.102, 0.0, 0.0], [-1.551, 2.686, 0.0], [0.0, 0.0, 4.97]], "symbols": ["Al", "N", "Al", "N"], "positions_A": [[0.0, 1.791, 1.226], [-0.0, 1.791, 3.123], [1.551, 0.895, 3.711], [1.551, 0.895, 0.638]]}}, "second_layer": {"material": "Al0.75Ga0.25N", "cell": "one special quasirandom structure of 32 atoms", "unstrained_a_by_Vegards_law_A": 3.122, "mean_strain_in_plane_percent": -0.64, "strain_along_growth_axis_percent": 0.47, "mean_tensile_stress_in_plane_GPa": -2.9, "mean_bond_lengths_A": {"Al–N": 1.885, "Ga–N": 1.936}, "band_gap_eV": {"HSE06": 5.045, "HSE06 with spin–orbit coupling": 5.042}, "HSE06_valleys_above_conduction_edge_eV": {"Γ": [0.0], "U": [1.04, 1.05, 1.03], "K": [1.27], "M": [1.9, 1.92, 1.9]}, "r2SCAN_splitting_of_top_two_valence_bands_by_strain_and_the_cells_low_symmetry_eV": 0.013, "structure_before_relaxing": {"cell_A": [[6.204, 0.0, 0.0], [-3.102, 5.373, 0.0], [0.0, 0.0, 10.085]], "symbols": ["Al", "N", "Al", "N", "Al", "N", "Ga", "N", "Al", "N", "Ga", "N", "Al", "N", "Al", "N", "Al", "N", "Al", "N", "Al", "N", "Ga", "N", "Al", "N", "Al", "N", "Ga", "N", "Al", "N"], "positions_A": [[-0.0, 1.791, 1.261], [-0.0, 1.791, 3.152], [1.551, 0.895, 3.782], [1.551, 0.895, 0.63], [-0.0, 1.791, 6.303], [-0.0, 1.791, 8.194], [1.551, 0.895, 8.824], [1.551, 0.895, 5.673], [-1.551, 4.477, 1.261], [-1.551, 4.477, 3.152], [-0.0, 3.582, 3.782], [-0.0, 3.582, 0.63], [-1.551, 4.477, 6.303], [-1.551, 4.477, 8.194], [-0.0, 3.582, 8.824], [-0.0, 3.582, 5.673], [3.102, 1.791, 1.261], [3.102, 1.791, 3.152], [4.653, 0.895, 3.782], [4.653, 0.895, 0.63], [3.102, 1.791, 6.303], [3.102, 1.791, 8.194], [4.653, 0.895, 8.824], [4.653, 0.895, 5.673], [1.551, 4.477, 1.261], [1.551, 4.477, 3.152], [3.102, 3.582, 3.782], [3.102, 3.582, 0.63], [1.551, 4.477, 6.303], [1.551, 4.477, 8.194], [3.102, 3.582, 8.824], [3.102, 3.582, 5.673]]}, "structure_after_relaxing": {"cell_A": [[6.204, 0.0, 0.0], [-3.102, 5.373, 0.0], [0.0, 0.0, 10.094]], "symbols": ["Al", "N", "Al", "N", "Al", "N", "Ga", "N", "Al", "N", "Ga", "N", "Al", "N", "Al", "N", "Al", "N", "Al", "N", "Al", "N", "Ga", "N", "Al", "N", "Al", "N", "Ga", "N", "Al", "N"], "positions_A": [[0.001, 1.794, 1.264], [0.003, 1.752, 3.15], [1.551, 0.893, 3.774], [1.554, 0.898, 0.689], [0.001, 1.785, 6.287], [-0.001, 1.828, 8.176], [1.553, 0.898, 8.829], [1.551, 0.891, 5.681], [-1.554, 4.474, 1.252], [-1.586, 4.497, 3.14], [-0.002, 3.583, 3.773], [-0.003, 3.579, 0.644], [-1.557, 4.478, 6.299], [-1.554, 4.439, 8.198], [-0.007, 3.58, 8.833], [-0.033, 3.565, 5.714], [3.1, 1.797, 1.276], [3.099, 1.792, 3.172], [4.653, 0.896, 3.762], [4.65, 0.9, 0.701], [3.102, 1.793, 6.272], [3.102, 1.832, 8.163], [4.65, 0.906, 8.843], [4.654, 0.93, 5.659], [1.553, 4.471, 1.249], [1.585, 4.493, 3.144], [3.104, 3.582, 3.765], [3.105, 3.576, 0.64], [1.559, 4.478, 6.307], [1.553, 4.441, 8.259], [3.108, 3.578, 8.835], [3.137, 3.566, 5.654]]}}, "superlattice_before_relaxing": {"cell_A": [[6.204, 0.0, 0.0], [-3.102, 5.373, 0.0], [0.0, 0.0, 30.051]], "symbols": ["Al", "N", "Al", "N", "Al", "N", "Al", "N", "Al", "N", "Al", "N", "Al", "N", "Al", "N", "Al", "N", "Al", "N", "Al", "N", "Al", "N", "Al", "N", "Al", "N", "Al", "N", "Al", "N", "Al", "N", "Al", "N", "Al", "N", "Al", "N", "Al", "N", "Al", "N", "Al", "N", "Al", "N", "Al", "N", "Al", "N", "Al", "N", "Ga", "N", "Al", "N", "Ga", "N", "Al", "N", "Al", "N", "Al", "N", "Al", "N", "Al", "N", "Ga", "N", "Al", "N", "Al", "N", "Ga", "N", "Al", "N", "Al", "N", "Al", "N", "Al", "N", "Ga", "N", "Al", "N", "Al", "N", "Al", "N", "Al", "N"], "positions_A": [[-0.0, 1.791, 1.226], [-0.0, 1.791, 3.123], [1.551, 0.895, 3.711], [1.551, 0.895, 0.638], [-0.0, 1.791, 6.196], [-0.0, 1.791, 8.093], [1.551, 0.895, 8.681], [1.551, 0.895, 5.608], [-0.0, 1.791, 11.166], [-0.0, 1.791, 13.063], [1.551, 0.895, 13.651], [1.551, 0.895, 10.578], [-1.551, 4.477, 1.226], [-1.551, 4.477, 3.123], [-0.0, 3.582, 3.711], [-0.0, 3.582, 0.638], [-1.551, 4.477, 6.196], [-1.551, 4.477, 8.093], [-0.0, 3.582, 8.681], [-0.0, 3.582, 5.608], [-1.551, 4.477, 11.166], [-1.551, 4.477, 13.063], [-0.0, 3.582, 13.651], [-0.0, 3.582, 10.578], [3.102, 1.791, 1.226], [3.102, 1.791, 3.123], [4.653, 0.895, 3.711], [4.653, 0.895, 0.638], [3.102, 1.791, 6.196], [3.102, 1.791, 8.093], [4.653, 0.895, 8.681], [4.653, 0.895, 5.608], [3.102, 1.791, 11.166], [3.102, 1.791, 13.063], [4.653, 0.895, 13.651], [4.653, 0.895, 10.578], [1.551, 4.477, 1.226], [1.551, 4.477, 3.123], [3.102, 3.582, 3.711], [3.102, 3.582, 0.638], [1.551, 4.477, 6.196], [1.551, 4.477, 8.093], [3.102, 3.582, 8.681], [3.102, 3.582, 5.608], [1.551, 4.477, 11.166], [1.551, 4.477, 13.063], [3.102, 3.582, 13.651], [3.102, 3.582, 10.578], [0.001, 1.794, 16.175], [0.003, 1.752, 18.061], [1.551, 0.893, 18.684], [1.554, 0.898, 15.6], [0.001, 1.785, 21.197], [-0.001, 1.828, 23.086], [1.553, 0.898, 23.74], [1.551, 0.891, 20.592], [-1.554, 4.474, 16.162], [-1.586, 4.497, 18.05], [-0.002, 3.583, 18.683], [-0.003, 3.579, 15.555], [-1.557, 4.478, 21.209], [-1.554, 4.439, 23.109], [-0.007, 3.58, 23.743], [-0.033, 3.565, 20.625], [3.1, 1.797, 16.186], [3.099, 1.792, 18.083], [4.653, 0.896, 18.673], [4.65, 0.9, 15.611], [3.102, 1.793, 21.182], [3.102, 1.832, 23.074], [4.65, 0.906, 23.753], [4.654, 0.93, 20.569], [1.553, 4.471, 16.159], [1.585, 4.493, 18.054], [3.104, 3.582, 18.676], [3.105, 3.576, 15.55], [1.559, 4.478, 21.218], [1.553, 4.441, 23.17], [3.108, 3.578, 23.745], [3.137, 3.566, 20.565], [0.001, 1.794, 26.269], [0.003, 1.752, 28.154], [1.551, 0.893, 28.778], [1.554, 0.898, 25.693], [-1.554, 4.474, 26.256], [-1.586, 4.497, 28.144], [-0.002, 3.583, 28.777], [-0.003, 3.579, 25.648], [3.1, 1.797, 26.28], [3.099, 1.792, 28.176], [4.653, 0.896, 28.767], [4.65, 0.9, 25.705], [1.553, 4.471, 26.253], [1.585, 4.493, 28.148], [3.104, 3.582, 28.77], [3.105, 3.576, 25.644]]}, "superlattice_after_relaxing": {"cell_A": [[6.204, 0.0, 0.0], [-3.102, 5.373, 0.0], [0.0, 0.0, 30.051]], "symbols": ["Al", "N", "Al", "N", "Al", "N", "Al", "N", "Al", "N", "Al", "N", "Al", "N", "Al", "N", "Al", "N", "Al", "N", "Al", "N", "Al", "N", "Al", "N", "Al", "N", "Al", "N", "Al", "N", "Al", "N", "Al", "N", "Al", "N", "Al", "N", "Al", "N", "Al", "N", "Al", "N", "Al", "N", "Al", "N", "Al", "N", "Al", "N", "Ga", "N", "Al", "N", "Ga", "N", "Al", "N", "Al", "N", "Al", "N", "Al", "N", "Al", "N", "Ga", "N", "Al", "N", "Al", "N", "Ga", "N", "Al", "N", "Al", "N", "Al", "N", "Al", "N", "Ga", "N", "Al", "N", "Al", "N", "Al", "N", "Al", "N"], "positions_A": [[-0.0, 1.783, 1.228], [-0.0, 1.787, 3.123], [1.552, 0.896, 3.716], [1.55, 0.894, 0.62], [0.0, 1.791, 6.202], [0.0, 1.791, 8.098], [1.551, 0.895, 8.692], [1.552, 0.895, 5.611], [-0.0, 1.791, 11.182], [-0.0, 1.791, 13.077], [1.552, 0.896, 13.667], [1.551, 0.895, 10.588], [-1.557, 4.481, 1.23], [-1.554, 4.479, 3.124], [0.0, 3.581, 3.709], [0.0, 3.582, 0.681], [-1.55, 4.477, 6.202], [-1.551, 4.476, 8.098], [0.0, 3.581, 8.692], [0.0, 3.581, 5.607], [-1.551, 4.476, 11.182], [-1.551, 4.476, 13.077], [0.0, 3.581, 13.673], [0.0, 3.581, 10.588], [3.102, 1.79, 1.215], [3.102, 1.79, 3.116], [4.652, 0.896, 3.716], [4.654, 0.893, 0.618], [3.102, 1.79, 6.205], [3.102, 1.79, 8.1], [4.653, 0.895, 8.691], [4.652, 0.895, 5.611], [3.102, 1.79, 11.179], [3.102, 1.79, 13.073], [4.652, 0.895, 13.669], [4.654, 0.895, 10.587], [1.557, 4.481, 1.23], [1.554, 4.479, 3.125], [3.102, 3.58, 3.716], [3.102, 3.583, 0.622], [1.551, 4.476, 6.202], [1.551, 4.476, 8.098], [3.102, 3.581, 8.692], [3.102, 3.58, 5.611], [1.551, 4.477, 11.182], [1.551, 4.477, 13.077], [3.102, 3.58, 13.669], [3.102, 3.582, 10.588], [0.001, 1.787, 16.155], [0.002, 1.749, 18.048], [1.552, 0.894, 18.673], [1.553, 0.897, 15.559], [0.001, 1.786, 21.189], [-0.0, 1.829, 23.083], [1.553, 0.899, 23.736], [1.55, 0.893, 20.585], [-1.554, 4.48, 16.154], [-1.586, 4.5, 18.044], [-0.004, 3.582, 18.67], [0.0, 3.582, 15.57], [-1.558, 4.479, 21.199], [-1.554, 4.441, 23.105], [-0.007, 3.581, 23.736], [-0.034, 3.565, 20.618], [3.101, 1.79, 16.163], [3.1, 1.789, 18.068], [4.653, 0.898, 18.664], [4.651, 0.896, 15.563], [3.101, 1.794, 21.174], [3.101, 1.833, 23.07], [4.65, 0.907, 23.746], [4.654, 0.933, 20.564], [1.554, 4.479, 16.158], [1.585, 4.497, 18.052], [3.105, 3.581, 18.66], [3.102, 3.579, 15.562], [1.558, 4.478, 21.205], [1.553, 4.442, 23.165], [3.108, 3.579, 23.738], [3.138, 3.565, 20.556], [0.0, 1.795, 26.266], [0.001, 1.754, 28.157], [1.551, 0.895, 28.769], [1.554, 0.899, 25.697], [-1.554, 4.473, 26.254], [-1.586, 4.495, 28.149], [0.001, 3.584, 28.779], [-0.003, 3.58, 25.647], [3.101, 1.799, 26.277], [3.101, 1.794, 28.179], [4.653, 0.894, 28.766], [4.65, 0.902, 25.704], [1.554, 4.472, 26.246], [1.586, 4.494, 28.145], [3.102, 3.582, 28.773], [3.105, 3.577, 25.642]]}, "run_times": ["r²SCAN+rVV10 relaxation of a strained layer in VASP, 2 runs (4 to 32 atoms): 98 to 926 s each on 16 vCPUs (AMD EPYC, Intel Xeon).", "r²SCAN and HSE06 levels of a strained layer in VASP, 2 runs (4 to 32 atoms): 66 to 957 s each on 16 vCPUs (AMD EPYC, Intel Xeon).", "r²SCAN levels of a strained layer, without and with spin–orbit coupling, in VASP, 2 runs (4 to 32 atoms): 37 to 460 s each on 16 vCPUs (Intel Xeon).", "r²SCAN relaxation of the superlattice in VASP, 2 runs (96 atoms): 540 to 1,020 s each on 60 vCPUs (Intel Xeon)."]}